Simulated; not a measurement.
{"material": "amorphous Al₀.₇Pr₀.₃O₁.₅ on 4H-SiC", "family": "amorphous insulators on GaN and silicon carbide", "design": {"channel": "4H-SiC", "host": "Al", "guest": "Pr", "share": 0.3, "nitrogen": 0}, "what": "one cell of amorphous Al₀.₇Pr₀.₃O₁.₅", "formula": "Al31Pr13O66", "method": "Quenched from the melt with the learned potential PET-MAD, which also gave the vibrations, and relaxed with its cell in r²SCAN (our DFT code). The gap with vibrations is from one snapshot, so its difference from the gap at rest is noisy. A gap is at Γ. It passes over one filled level for every 20 anions, and up to as many empty ones that are spread over fewer than ten atoms. Our DFT code is version 0.2.0, and VASP is version 6.6.1, in our patched build r10. PET-MAD gives forces in two ways, as the gradient of its energy and by a quicker direct prediction, which needn't agree with it. This cell was quenched with the gradient, and the glasses in the method's own check against measurements with the direct forces. The optical permittivity is from r²SCAN in VASP.", "check_against_measurements": {"summary": "Barriers for holes were compared with 18 photoemission values from three groups, mostly of simple oxides on GaN. A change of insulator within one group's values was 0.63 eV off, against 1.03 eV for predicting no change, but among the metal oxides alone it was hardly better than predicting no change. Barriers for electrons failed the same check (1.6 eV off, no better than no change), and oxynitrides, the interface's own dipole and the other properties are unchecked.", "properties": {"barrier for holes": {"bar": "missed, with an error in a change of 0.63 eV, where 0.5 was allowed and predicting no change gives 1.03", "least_change_taken_as_resolved": "0.65 eV"}}, "failed": {"barrier for electrons": "an error in a change of 1.63 eV, against a bar of 0.50 and 1.60 for predicting no change"}}, "known_limit": "Against 12 measured cases on GaN and SiC, ten of this method's conduction edges were within about 0.8 eV, as often high as low. MgO's was about 3 eV too low, and that of an oxide of Al and Ti 1.5 eV too high. So a change in the barrier for electrons between insulators was no better than predicting none. Where our DFT code holds a lanthanide's 4f shell in the core, it uses pslibrary's PAW files with an added f projector. That projector was set by agreement with VASP, so a repeat in VASP isn't wholly independent.", "caveats": ["The learned potential treated Pr as La. DFT has Pr with its 4f shell in the core, so the edges leave out any 4f levels.", "By our own rule, a cell is partly crystallised if its cations' strongest Bragg peak is over half a perfect crystal's. Glassy ones have 0.15 to 0.4 of it, and some lie between.", "The hybrid's gaps of these glasses can miss those of real films by about 2 eV either way. Silica's is 9.9 eV against a measured 8.9 (Afanas'ev and Stesmans, 2000), and MgO's barriers on GaN are 2.3 eV for holes and 0.1 for electrons, against a measured 1.2 and 2.8 (Supardan and colleagues, 2019)."], "quench_ps": 13.8, "partly_crystallised": false, "density_g_cm3": 4.262, "optical_permittivity_zz": 3.123, "gap_ev": {"r2scan": 4.459, "hse06": 5.468, "dielectric_dependent_pbe0": 6.872, "dielectric_dependent_pbe0_with_vibrations": 6.597}, "cations": {"Al": {"anions_around": 4.323, "median_bond_angstrom": 1.781}, "Pr": {"anions_around": 6.769, "median_bond_angstrom": 2.48}}, "largest_force_left_ev_angstrom": 0.042, "structure_from_learned_potential": {"lattice_angstrom": [[11.41, 0.0, 0.0], [0.0, 11.41, 0.0], [0.0, 0.0, 11.41]], "sites_fractional": [["O", 0.7964, 0.0921, 0.56], ["Al", 0.7777, 0.5438, 0.2545], ["O", 0.0387, 0.3644, 0.8492], ["O", 0.1307, 0.4582, 0.231], ["Al", 0.0659, 0.2629, 0.9638], ["O", 0.9048, 0.4625, 0.2718], ["Al", 0.0022, 0.448, 0.1525], ["O", 0.6857, 0.4632, 0.3548], ["O", 0.174, 0.0362, 0.2112], ["Al", 0.4265, 0.7337, 0.248], ["O", 0.1965, 0.2326, 0.0379], ["Pr", 0.6261, 0.9995, 0.6634], ["O", 0.3879, 0.7508, 0.8349], ["Pr", 0.3584, 0.551, 0.8856], ["O", 0.9836, 0.5666, 0.0585], ["O", 0.2474, 0.4616, 0.4429], ["O", 0.8031, 0.1027, 0.8136], ["Al", 0.0973, 0.4835, 0.7658], ["Al", 0.2521, 0.932, 0.3001], ["O", 0.3039, 0.7016, 0.539], ["O", 0.796, 0.1285, 0.3], ["Al", 0.7388, 0.422, 0.4944], ["Al", 0.0833, 0.1103, 0.5615], ["O", 0.5208, 0.7917, 0.6306], ["Al", 0.9413, 0.025, 0.819], ["O", 0.5084, 0.1127, 0.4838], ["O", 0.2375, 0.2347, 0.3238], ["O", 0.4282, 0.319, 0.9328], ["Al", 0.3232, 0.3537, 0.3588], ["Al", 0.0219, 0.7601, 0.777], ["O", 0.9894, 0.0368, 0.6686], ["O", 0.7892, 0.7353, 0.988], ["Pr", 0.7142, 0.751, 0.46], ["O", 0.5225, 0.754, 0.1175], ["O", 0.1338, 0.866, 0.3736], ["Pr", 0.8059, 0.1826, 0.0083], ["O", 0.5583, 0.9894, 0.2536], ["Pr", 0.9014, 0.269, 0.7047], ["O", 0.4847, 0.795, 0.3839], ["Al", 0.6932, 0.0474, 0.2195], ["O", 0.0979, 0.2559, 0.6137], ["Al", 0.2377, 0.2923, 0.6768], ["Al", 0.8668, 0.5545, 0.6705], ["O", 0.5387, 0.5921, 0.4968], ["O", 0.7817, 0.6999, 0.2599], ["O", 0.9673, 0.3171, 0.073], ["O", 0.0014, 0.4839, 0.6442], ["Al", 0.2645, 0.5219, 0.1907], ["Al", 0.8795, 0.9583, 0.5802], ["O", 0.3563, 0.9873, 0.3993], ["O", 0.0816, 0.6373, 0.44], ["O", 0.2075, 0.0317, 0.5658], ["O", 0.5546, 0.5856, 0.786], ["Al", 0.2353, 0.6166, 0.4313], ["Pr", 0.1169, 0.7332, 0.0302], ["O", 0.7066, 0.5281, 0.1204], ["O", 0.6316, 0.3498, 0.5749], ["O", 0.1395, 0.8385, 0.8534], ["O", 0.0049, 0.1308, 0.9112], ["O", 0.9936, 0.1189, 0.4371], ["O", 0.6404, 0.1339, 0.101], ["O", 0.9778, 0.8141, 0.1489], ["Pr", 0.2658, 0.8537, 0.6998], ["Al", 0.7856, 0.7998, 0.8339], ["O", 0.2962, 0.6423, 0.2902], ["O", 0.2729, 0.2028, 0.7992], ["Al", 0.5347, 0.4969, 0.3797], ["Al", 0.8248, 0.7895, 0.1311], ["Al", 0.4539, 0.716, 0.5165], ["O", 0.3424, 0.2395, 0.5707], ["O", 0.8693, 0.6739, 0.7692], ["O", 0.6349, 0.8379, 0.8338], ["O", 0.0899, 0.6221, 0.8301], ["O", 0.7063, 0.339, 0.9538], ["O", 0.3624, 0.4069, 0.2157], ["Al", 0.3332, 0.1985, 0.9606], ["Al", 0.2435, 0.1727, 0.184], ["Al", 0.8457, 0.1695, 0.4374], ["Pr", 0.0412, 0.4298, 0.4327], ["O", 0.4035, 0.011, 0.6635], ["O", 0.0629, 0.7924, 0.6309], ["O", 0.7976, 0.4407, 0.7501], ["Pr", 0.5273, 0.3277, 0.1065], ["O", 0.4702, 0.3568, 0.4127], ["O", 0.4139, 0.0698, 0.9044], ["O", 0.2569, 0.5888, 0.0545], ["O", 0.8016, 0.5595, 0.5337], ["O", 0.7849, 0.939, 0.1589], ["Al", 0.3491, 0.0805, 0.5259], ["Al", 0.5136, 0.9647, 0.3956], ["Al", 0.4044, 0.1274, 0.7626], ["Pr", 0.9804, 0.9774, 0.2702], ["O", 0.3341, 0.8546, 0.1947], ["O", 0.9155, 0.8671, 0.4563], ["O", 0.922, 0.8763, 0.8498], ["O", 0.3826, 0.1562, 0.1142], ["O", 0.8549, 0.3171, 0.4889], ["O", 0.6462, 0.9301, 0.4703], ["Al", 0.5729, 0.6092, 0.1138], ["Al", 0.5311, 0.7379, 0.7766], ["O", 0.788, 0.8658, 0.6608], ["O", 0.5054, 0.5164, 0.0159], ["Al", 0.5063, 0.2585, 0.5421], ["Pr", 0.5935, 0.3876, 0.7886], ["Al", 0.0516, 0.7851, 0.4771], ["Pr", 0.8259, 0.5303, 0.9493], ["O", 0.514, 0.5882, 0.2573], ["Pr", 0.4771, 0.9556, 0.0667], ["O", 0.2396, 0.4375, 0.7292], ["O", 0.5252, 0.2059, 0.7063]]}, "structure_after_r2scan": {"lattice_angstrom": [[11.778, -0.115, 0.089], [-0.115, 10.968, 0.122], [0.089, 0.122, 11.236]], "sites_fractional": [["O", 0.7988, 0.0922, 0.5663], ["Al", 0.784, 0.548, 0.2533], ["O", 0.0322, 0.3551, 0.8576], ["O", 0.1229, 0.4434, 0.2431], ["Al", 0.0719, 0.2552, 0.9779], ["O", 0.9041, 0.4643, 0.2806], ["Al", 0.9997, 0.4432, 0.1623], ["O", 0.6905, 0.4688, 0.356], ["O", 0.18, 0.055, 0.2111], ["Al", 0.4203, 0.7246, 0.2388], ["O", 0.2073, 0.248, 0.0401], ["Pr", 0.615, 0.998, 0.6498], ["O", 0.3826, 0.7506, 0.8291], ["Pr", 0.3605, 0.5418, 0.8883], ["O", 0.9827, 0.5664, 0.0664], ["O", 0.2406, 0.4499, 0.4561], ["O", 0.8255, 0.1099, 0.826], ["Al", 0.0904, 0.4839, 0.776], ["Al", 0.2495, 0.9339, 0.2902], ["O", 0.3106, 0.6971, 0.5407], ["O", 0.7987, 0.1299, 0.302], ["Al", 0.7406, 0.4274, 0.4979], ["Al", 0.0838, 0.1153, 0.5583], ["O", 0.5208, 0.7989, 0.6222], ["Al", 0.9567, 0.0244, 0.8322], ["O", 0.4979, 0.1159, 0.4717], ["O", 0.2787, 0.1914, 0.365], ["O", 0.4317, 0.3231, 0.9269], ["Al", 0.3283, 0.338, 0.3944], ["Al", 0.0163, 0.7647, 0.7813], ["O", 0.9901, 0.0422, 0.6716], ["O", 0.7781, 0.7385, 0.9876], ["Pr", 0.7137, 0.7535, 0.4567], ["O", 0.5181, 0.7528, 0.1129], ["O", 0.1271, 0.8698, 0.362], ["Pr", 0.8136, 0.1814, 0.0181], ["O", 0.5585, 0.9867, 0.2449], ["Pr", 0.9038, 0.2673, 0.7036], ["O", 0.4847, 0.7869, 0.3712], ["Al", 0.6928, 0.0497, 0.2237], ["O", 0.1027, 0.2657, 0.6103], ["Al", 0.238, 0.3042, 0.6741], ["Al", 0.8672, 0.5563, 0.6708], ["O", 0.5507, 0.5975, 0.491], ["O", 0.7846, 0.7102, 0.2582], ["O", 0.9721, 0.3046, 0.0887], ["O", 0.9991, 0.487, 0.6518], ["Al", 0.2573, 0.5002, 0.1984], ["Al", 0.8796, 0.9566, 0.5889], ["O", 0.3542, 0.9673, 0.3951], ["O", 0.0891, 0.6376, 0.4423], ["O", 0.203, 0.0341, 0.5584], ["O", 0.5344, 0.5791, 0.7642], ["Al", 0.2366, 0.6106, 0.4379], ["Pr", 0.1205, 0.7305, 0.0314], ["O", 0.7103, 0.529, 0.1225], ["O", 0.632, 0.3514, 0.5748], ["O", 0.1309, 0.8503, 0.8525], ["O", 0.0168, 0.1116, 0.9422], ["O", 0.9947, 0.136, 0.4347], ["O", 0.6435, 0.1503, 0.1102], ["O", 0.9776, 0.8257, 0.1361], ["Pr", 0.2595, 0.8535, 0.6926], ["Al", 0.7772, 0.8021, 0.8264], ["O", 0.3, 0.625, 0.2936], ["O", 0.2739, 0.2069, 0.795], ["Al", 0.5448, 0.4986, 0.3752], ["Al", 0.8287, 0.8012, 0.1232], ["Al", 0.4561, 0.7145, 0.5122], ["O", 0.3471, 0.2599, 0.5693], ["O", 0.8637, 0.6715, 0.7737], ["O", 0.6277, 0.8369, 0.829], ["O", 0.0751, 0.6245, 0.8425], ["O", 0.712, 0.3427, 0.9574], ["O", 0.3316, 0.3635, 0.2251], ["Al", 0.3333, 0.2004, 0.9581], ["Al", 0.2669, 0.1962, 0.1981], ["Al", 0.8474, 0.1721, 0.4387], ["Pr", 0.0353, 0.4306, 0.4424], ["O", 0.3929, 0.0108, 0.6506], ["O", 0.058, 0.7928, 0.6302], ["O", 0.7947, 0.4367, 0.7475], ["Pr", 0.531, 0.3285, 0.1066], ["O", 0.4763, 0.3602, 0.4096], ["O", 0.4045, 0.0655, 0.8994], ["O", 0.2558, 0.5742, 0.0603], ["O", 0.808, 0.5688, 0.5319], ["O", 0.7902, 0.956, 0.1469], ["Al", 0.3356, 0.0912, 0.4959], ["Al", 0.5071, 0.9615, 0.3879], ["Al", 0.3967, 0.1245, 0.7541], ["Pr", 0.9887, 0.9923, 0.2613], ["O", 0.3256, 0.8481, 0.1833], ["O", 0.9168, 0.8728, 0.4571], ["O", 0.9152, 0.8736, 0.846], ["O", 0.3889, 0.1562, 0.111], ["O", 0.8533, 0.3227, 0.4946], ["O", 0.6418, 0.9398, 0.4571], ["Al", 0.5818, 0.6113, 0.1044], ["Al", 0.5221, 0.7376, 0.7703], ["O", 0.7787, 0.8595, 0.6587], ["O", 0.5258, 0.5184, 0.998], ["Al", 0.509, 0.2599, 0.5431], ["Pr", 0.5977, 0.3853, 0.7926], ["Al", 0.0484, 0.7883, 0.4738], ["Pr", 0.8298, 0.5298, 0.9507], ["O", 0.5064, 0.564, 0.2399], ["Pr", 0.4745, 0.9567, 0.0616], ["O", 0.231, 0.4489, 0.7393], ["O", 0.5234, 0.2003, 0.7036]]}, "run_times": ["r²SCAN and HSE06 on the channel's crystal in our DFT code (8 atoms): 8 s on 16 vCPUs (Intel Xeon).", "melt and quench of the insulator on the channel with PET-MAD, 10 runs (280 atoms): 655 to 1,604 s each on 16 vCPUs (AMD EPYC, Intel Xeon).", "r²SCAN relaxation of the stack in our DFT code, 10 runs (376 atoms): 203 to 529 s each on 16 vCPUs (Intel Xeon).", "melt, quench and vibrations of the glass with PET-MAD, on its energy's gradient, 6 runs (110 atoms): 2,308 to 2,712 s each on 4 vCPUs (Intel Xeon).", "r²SCAN relaxation of the glass in our DFT code, 6 runs (110 atoms): 114 to 182 s each on 16 vCPUs (AMD EPYC).", "levels of the glass in our DFT code, once with HSE06 and twice with dielectric-dependent PBE0, 6 runs (110 atoms): 161 to 488 s each on 16 vCPUs (AMD EPYC)."]}